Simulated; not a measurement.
{"formula": "SnO2", "space_group": "P4_2/mnm", "property": "a dopant's or impurity's charge states, levels and formation energy", "of": {"defect": "Ga on Sn's site"}, "series": ["Guests on Sn's site in SnO2 (P4_2/mnm)", "Ga on Sn's site in different crystals"], "results": {"r²SCAN": {"method": {"name": "r²SCAN supercell at one k-point, searched from several starting structures in PBEsol, corrected for its size, and set against HSE06's band edges, with the energies of the states that are stable or nearly so from a larger supercell of 144 atoms", "program": "VASP 6.6.1 for the supercells and the alignment of the band edges, and our DFT code for the host's permittivities, gap in HSE06 and competing phases, with our own scripts for the search, the relaxations and the size correction", "known_error": "As it's run here, 23 levels of single acceptors were 0.20 eV from measured ones on average, or 48% of their mean depth, and mostly too deep. It gave no value for 1 more, which may be the harder ones. The tests of the method as it's run here weren't blind: the calculation, and our rules for which values count, were refined after results on those cases had been seen, though nothing was fitted to them. With earlier builds and no larger supercell, a blind test missed our pass mark on 15 acceptors, whose depths were 0.20 eV from measured ones on average (75% of the mean depth), and mostly too large. Localised holes have come out as much as 0.8 eV too deep, which for Zn in Ga₂O₃ was 108% of the measured depth. Formation energies were checked only for 8 interstitial 3d metals in Si, and were 0.43 eV (16%) from measured ones on average, and mostly too low.", "formation_energies": "They are VASP's, all raised by 0.06 eV, which is our DFT code's difference from it on single points at a charge of −1, each with its own elements. That is because VASP's PAW files here are lighter."}, "values": {"host_band_gap_in_HSE06_eV": 2.85, "stable_charges": [1, 0, -1], "transition_levels": [{"charges": "+1/0", "above_valence_band_eV": null, "below_conduction_band_eV": null}, {"charges": "0/-1", "rests_on": "the carrier's orbital in the distorted cell without it, which avoids self-interaction", "above_valence_band_eV": 0.95, "below_conduction_band_eV": 1.9, "kind": "hole localised at the defect"}], "formation_energy_with_fermi_level_at_valence_band_top_eV": {"+1": 2.16, "0": 2.18, "-1": 3.13}, "formation_energy_with_fermi_level_in_mid_gap_eV": 1.71, "growth_for_these_energies": {"favours_the_defect": "most", "chemical_potentials_from_elements_at_0_K_eV": {"Ga": -3.57, "Sn": -3.41}, "in_equilibrium_with": ["O₂ gas at 1000 K and 1 bar", "solid Ga₂O₃ from the Materials Project"]}, "unpaired_electrons": {"+1": 0, "0": 1, "-1": 0}, "capture_of_a_carrier": {"charge_before": 0, "captures": "electron", "zero_phonon_line_eV": 1.9, "relaxation_energy_eV": 0.98, "mean_phonon_energy_meV": 55, "huang_rhys_factor": 17.9, "classical_barrier_to_nonradiative_capture_eV": 0.22, "emission_peak_if_radiative_eV": 0.92, "emission_width_at_300_K_eV": 0.61}, "further_charges_may_be_stable": true}, "bader_charges": {"method": "Bader's partition of r²SCAN's density in our DFT code, on VASP's structures and spins, in units of e. They are usually much smaller than formal charges.", "by_the_cell's_charge": {"+1": {"guest": 2.04, "atom_that_it_replaces": 2.63, "nearest_neighbours": [{"element": "O", "count": 6, "mean_charge": -1.11, "in_the_perfect_crystal": -1.31}]}, "−1": {"guest": 2.05, "atom_that_it_replaces": 2.63, "nearest_neighbours": [{"element": "O", "count": 6, "mean_charge": -1.31, "in_the_perfect_crystal": -1.31}]}}}, "second_code": {"method": "Our DFT code repeated the stable states in r²SCAN as single points on VASP's structures and spins, with its own PAW files and its own energies of the elements. It then searched each for a lower electronic state, with the spin free and the atoms held. The structures, the band edges, any change in a larger supercell and any hydrogen-like estimate are taken from the first calculation, so those aren't checked. For a localised carrier only the closed shell at its structure was repeated, since its energy is taken from that.", "levels_above_valence_band": {"(0/−1)": {"VASP_eV": 0.95, "dft_eV": 0.94, "difference_as_percent_of_the_gap": -0.6}}, "formation_energy_from_the_elements_in_mid_gap": {"VASP_eV": 1.49, "dft_eV": 1.55, "difference_as_percent": 3.8}, "search_by_charge": {"+1": "It found no state more than 0.05 eV lower.", "−1": "It found no state more than 0.05 eV lower."}}}, "HSE06": {"method": {"name": "HSE06 supercell at one k-point, with the atoms relaxed from where r²SCAN left them after a search in PBEsol, and corrected for its size, with r²SCAN's changes of energy in a larger supercell of 144 atoms", "program": "Our DFT code, after the semilocal runs in VASP 6.6.1, with our own scripts for the search, the relaxations and the size correction", "known_error": "As it's run here, 22 levels of single acceptors were 0.12 eV from measured ones on average, or 29% of their mean depth. It gave no value for 2 more, which may be the harder ones. The tests of the method as it's run here weren't blind: the calculation, and our rules for which values count, were refined after results on those cases had been seen, though nothing was fitted to them. It usually binds a localised hole less deeply than the study in r²SCAN does."}, "values": {"host_band_gap_eV": 2.86, "stable_charges": [1, 0, -1], "transition_levels": [{"charges": "+1/0", "above_valence_band_eV": 0.49, "below_conduction_band_eV": 2.37}, {"charges": "0/-1", "above_valence_band_eV": 0.7, "below_conduction_band_eV": 2.16}], "capture_of_a_carrier": {"charge_before": 0, "captures": "electron", "zero_phonon_line_eV": 2.16, "relaxation_energy_eV": 1.26, "mean_phonon_energy_meV": 52, "huang_rhys_factor": 24.0, "classical_barrier_to_nonradiative_capture_eV": 0.16, "emission_peak_if_radiative_eV": 0.9, "emission_width_at_300_K_eV": 0.69}, "further_charges_may_be_stable": true}}, "DD-RSH-CAM": {"method": {"name": "DD-RSH-CAM supercell at one k-point, with the atoms relaxed from where r²SCAN left them after a search in PBEsol, and from its own state with a further hole, and corrected for its size, with r²SCAN's changes of energy in a larger supercell of 144 atoms", "program": "Our DFT code, after the semilocal runs in VASP 6.6.1, with our own scripts for the search, the relaxations and the size correction", "known_error": "As it's run here, 20 levels of single acceptors were 0.53 eV from measured ones on average, or 122% of their mean depth, and mostly too deep. We count that as a miss. It gave no value for 4 more, which may be the harder ones. The tests of the method as it's run here weren't blind: the calculation, and our rules for which values count, were refined after results on those cases had been seen, though nothing was fitted to them. Localised holes have come out over 1 eV too deep, which for Li in MgO is over 150% of the measured depth."}, "values": {"host_band_gap_eV": 4.14, "stable_charges": [1, 0, -1], "further_charges_may_be_stable": true, "transition_levels": [{"charges": "+1/0", "above_valence_band_eV": 1.62, "below_conduction_band_eV": 2.53}, {"charges": "0/-1", "above_valence_band_eV": 1.98, "below_conduction_band_eV": 2.17}], "capture_of_a_carrier": {"charge_before": 0, "captures": "electron", "zero_phonon_line_eV": 2.17, "relaxation_energy_eV": 1.43, "mean_phonon_energy_meV": 52, "huang_rhys_factor": 27.3, "classical_barrier_to_nonradiative_capture_eV": 0.09, "emission_peak_if_radiative_eV": 0.74, "emission_width_at_300_K_eV": 0.74}}}}, "agreement": "The functionals r²SCAN, HSE06 and DD-RSH-CAM agree that this defect can turn positive (a donor level) or negative (an acceptor level), and that it is stable at a charge of +1, 0 and −1. A level counts here however deep it is, and needn't dope the crystal. Further charges may be stable in each. Of the levels that can be compared, (0/−1) differs most: r²SCAN, HSE06 and DD-RSH-CAM put it 33%, 24% and 48% of the way up their gaps, and differ by 24% of the gap. Levels that aren't settled in r²SCAN are left out of this comparison, and may differ more. These results aren't independent: the hybrids start from r²SCAN's structures and spins, from each other's, or from their own with a further hole, and try no other charge, and r²SCAN takes HSE06's band edges. At a charge of +1 their spins differ, with a net moment of 0 μB in r²SCAN, 0 μB in HSE06 and 2 μB in DD-RSH-CAM.", "formation_energy_from_the_elements_in_mid_gap": {"about": "The guest comes from its element at 0 K, and any atom that it replaces returns to its own, so no compound limits their chemical potentials. The Fermi level is in the middle of HSE06's gap, and each method has its own lowest charge there. The elements have r²SCAN's structures and magnetic orders in each method, but for weak moments and moves worth under 0.05 eV, and any change that r²SCAN found in a larger supercell is added in each, unless the notes on HSE06 say otherwise. Unless it's noted otherwise, the r²SCAN and rev-vdW-DF2 values are VASP's, shifted by our DFT code's difference from it on single points in r²SCAN. The HSE06 value comes from the same code and supercells as its levels, with no dispersion forces. The rev-vdW-DF2 value comes from single points in VASP on r²SCAN's structures and spins, at each charge within 0.5 eV of the lowest in r²SCAN. HSE06's and rev-vdW-DF2's formation energies haven't been checked against measurements.", "r²SCAN": {"program": "VASP, shifted towards our DFT code", "charge": -1, "energy_eV": 1.55}, "HSE06": {"program": "our DFT code", "charge": -1, "energy_eV": 1.44, "by_charge_with_fermi_level_at_valence_band_top_eV": {"+1": 1.68, "0": 2.17, "−1": 2.87}}, "rev-vdW-DF2": {"program": "VASP, shifted towards our DFT code", "charge": -1, "energy_eV": 1.33}, "agreement": {"on_the_sign": "they agree", "spread_eV": 0.22, "spread_as_percent_of_the_mean_size": 15}}, "explaining_quantities": {"about": "These are for the first supercell, and the charges that came out stable, except those whose energy is only an estimate. Each functional relaxes from the last one's structure, and stops once it's predicted to gain under 8 meV more (16 in r²SCAN, after its first step), so distances may be a few hundredths of an Å off its own minimum, or still the last one's. One k-point can split bonds that should be equal, by as much as 6% for a soft centre in a narrow gap, and so a splitting of that size doesn't show a real distortion. A guest's move off its site may be false too. Orbitals are Kohn–Sham ones at the supercell's one k-point, which misses the band edges, and count from that functional's own valence-band top with no correction for the cell's charge, so they aren't transition levels. The nearest atoms needn't all be bonded.", "host_band_edges_on_r²SCAN's_structure_with_the_mean_potentials_aligned": {"r²SCAN": {"valence_band_top_eV": 0.0, "conduction_band_bottom_eV": 1.8}, "HSE06": {"valence_band_top_eV": -0.92, "conduction_band_bottom_eV": 1.93}}, "host_static_permittivity_in_r²SCAN_principal_values": [9.6, 12.0, 12.0], "r²SCAN": {"moments_and_shares": "within VASP's atomic spheres", "nearest_atoms_of_the_replaced_atom_Å": {"O": [2.06, 2.06, 2.07, 2.07, 2.07, 2.07]}, "by_charge": {"+1": {"nearest_atoms_Å": {"O": [1.87, 1.89, 1.99, 2.0, 2.04, 2.2]}, "guest_off_its_site_Å": 0.31, "largest_move_of_a_host_atom_Å": 1.03, "the_cell's_moment_μB": 0, "highest_filled_orbital": {"eV": -0.14, "percent_on_the_guest": 0}, "lowest_empty_orbital": {"eV": 2.57, "percent_on_the_guest": 1}}, "0": {"nearest_atoms_Å": {"O": [1.93, 2.0, 2.0, 2.0, 2.0, 2.12]}, "guest_off_its_site_Å": 0.14, "largest_move_of_a_host_atom_Å": 0.08, "percent_of_the_trapped_carrier_on_the_guest": 0}, "-1": {"no_atom_moved_in_this_functional": true, "nearest_atoms_Å": {"O": [2.01, 2.02, 2.02, 2.02, 2.02, 2.02]}, "guest_off_its_site_Å": 0.0, "largest_move_of_a_host_atom_Å": 0.05, "the_cell's_moment_μB": 0, "highest_filled_orbital": {"eV": 0.01, "percent_on_the_guest": 0}, "lowest_empty_orbital": {"eV": 2.83, "percent_on_the_guest": 1}}}}, "HSE06": {"moments_and_shares": "Hirshfeld's and Voronoi's, in our DFT code", "nearest_atoms_of_the_replaced_atom_Å": {"O": [2.06, 2.06, 2.06, 2.06, 2.06, 2.06]}, "by_charge": {"+1": {"nearest_atoms_Å": {"O": [1.86, 1.88, 1.98, 2.0, 2.07, 2.25]}, "guest_off_its_site_Å": 0.34, "largest_move_of_a_host_atom_Å": 1.11, "the_cell's_moment_μB": 0, "highest_filled_orbital": {"eV": -0.11, "percent_on_the_guest": 0}, "lowest_empty_orbital": {"eV": 3.76, "percent_on_the_guest": 1}}, "0": {"nearest_atoms_Å": {"O": [1.91, 2.01, 2.01, 2.01, 2.01, 2.16]}, "guest_off_its_site_Å": 0.18, "largest_move_of_a_host_atom_Å": 0.09, "the_cell's_moment_μB": 1, "moment_on_the_guest_μB": 0.0, "highest_filled_orbital": {"eV": -0.14, "percent_on_the_guest": 0}, "lowest_empty_orbital": {"eV": 1.68, "percent_on_the_guest": 0}}, "-1": {"nearest_atoms_Å": {"O": [2.02, 2.02, 2.02, 2.02, 2.02, 2.03]}, "guest_off_its_site_Å": 0.0, "largest_move_of_a_host_atom_Å": 0.05, "the_cell's_moment_μB": 0, "highest_filled_orbital": {"eV": 0.0, "percent_on_the_guest": 0}, "lowest_empty_orbital": {"eV": 3.93, "percent_on_the_guest": 1}}}}, "DD-RSH-CAM": {"moments_and_shares": "Hirshfeld's and Voronoi's, in our DFT code", "nearest_atoms_of_the_replaced_atom_Å": {"O": [2.06, 2.06, 2.06, 2.06, 2.07, 2.07]}, "by_charge": {"+1": {"nearest_atoms_Å": {"O": [1.88, 1.89, 1.99, 2.0, 2.21, 2.22]}, "guest_off_its_site_Å": 0.28, "largest_move_of_a_host_atom_Å": 0.14, "the_cell's_moment_μB": 2, "moment_on_the_guest_μB": 0.01, "highest_filled_orbital": {"eV": -0.17, "percent_on_the_guest": 0}, "lowest_empty_orbital": {"eV": 3.79, "percent_on_the_guest": 1}}, "0": {"nearest_atoms_Å": {"O": [1.91, 2.01, 2.01, 2.01, 2.01, 2.19]}, "guest_off_its_site_Å": 0.2, "largest_move_of_a_host_atom_Å": 0.1, "the_cell's_moment_μB": 1, "moment_on_the_guest_μB": 0.0, "highest_filled_orbital": {"eV": -0.13, "percent_on_the_guest": 0}, "lowest_empty_orbital": {"eV": 4.08, "percent_on_the_guest": 0}}, "-1": {"nearest_atoms_Å": {"O": [2.02, 2.03, 2.03, 2.03, 2.03, 2.04]}, "guest_off_its_site_Å": 0.0, "largest_move_of_a_host_atom_Å": 0.04, "the_cell's_moment_μB": 0, "highest_filled_orbital": {"eV": 0.01, "percent_on_the_guest": 0}, "lowest_empty_orbital": {"eV": 5.27, "percent_on_the_guest": 1}}}}}, "structure": {"host": {"relaxed_in": "r²SCAN", "relaxed_by": "our DFT code", "cell": {"a": 4.759, "c": 3.201}, "sites": [["Sn", "2a", 0, 0, 0], ["O", "4f", 0.3059, 0.3059, 0]], "starting_structure": "a measured one from the Crystallography Open Database"}, "defect_in_r²SCAN": {"supercell_vectors_Å": [[9.519, 0.0, 0.0], [0.0, 9.519, 0.0], [0.0, 0.0, 9.603]], "the_16_nearest_atoms_from_the_guest_by_charge_Å": {"+1": [["O", -1.15, -1.47, 0.11], ["O", -0.61, 1.01, -1.48], ["O", -0.7, 0.88, 1.64], ["O", 1.75, 0.66, 0.71], ["O", 1.15, -0.87, -1.44], ["O", 1.42, -0.56, 1.58], ["Sn", 0.3, 0.03, -3.06], ["Sn", 0.2, 0.12, 3.31], ["O", -3.03, 1.5, 0.09], ["Sn", -2.07, -2.35, -1.5], ["Sn", -2.1, 2.42, -1.5], ["O", -1.18, 3.35, 0.1], ["Sn", -2.09, -2.37, 1.69], ["Sn", -2.09, 2.39, 1.69], ["O", -1.15, -1.43, -3.1], ["O", 1.72, -3.24, 0.14]], "0": [["O", -1.36, -1.36, 0.0], ["O", 1.02, -0.79, 1.53], ["O", -0.79, 1.02, -1.53], ["O", 1.01, -0.8, -1.53], ["O", -0.8, 1.01, 1.53], ["O", 1.5, 1.5, 0.0], ["Sn", 0.1, 0.1, 3.15], ["Sn", 0.1, 0.1, -3.15], ["Sn", -2.27, -2.27, 1.6], ["Sn", -2.27, -2.27, -1.6], ["O", -3.23, 1.56, 0.0], ["O", 1.56, -3.23, 0.0], ["O", 3.43, -1.37, 0.0], ["Sn", 2.45, -2.26, -1.59], ["Sn", 2.45, -2.26, 1.59], ["Sn", -2.26, 2.45, 1.59]], "-1": [["O", 1.42, 1.42, 0.0], ["O", 0.9, -0.91, -1.56], ["O", -1.43, -1.42, 0.0], ["O", 0.91, -0.91, 1.56], ["O", -0.91, 0.91, 1.56], ["O", -0.91, 0.91, -1.56], ["Sn", 0.0, 0.0, 3.16], ["Sn", 0.0, 0.0, -3.16], ["O", 3.32, -1.47, 0.0], ["O", -3.33, 1.47, 0.0], ["O", 1.47, -3.33, 0.0], ["O", -1.48, 3.34, 0.0], ["Sn", 2.34, 2.35, 1.58], ["Sn", 2.34, 2.35, -1.58], ["Sn", -2.35, -2.35, -1.58], ["Sn", -2.35, -2.35, 1.58]]}}}, "notes": {"on all the methods": ["Charges from +1 to −1 were calculated, in a supercell of 72 atoms whose images lie 9.5 Å apart. There, at one mean-value k-point, away from Γ, VASP relaxed 29 defect structures with PBEsol, and then, with r²SCAN, the best at each charge that the defect held. A relaxation stops, often at its first step in the second functional, once it is predicted to gain under 4 meV more in the first or 8 meV in the second (16 after its first step), and that gain is counted. One that runs out of steps may have up to 50 meV left. The size correction (after Kumagai and Oba) uses a static permittivity of 9.6 to 12.0 by axis. Of the structures in PBEsol, 16 began from random distortions, at charges of +1 and −1. Where PBEsol left other forms near the best there, the lowest few were relaxed in r²SCAN too. That stage found no clearly lower state that is counted.", "Only the nearest neighbours are listed, so longer bonds may be left out.", "Every value leaves out spin–orbit coupling, which in r²SCAN hardly changes the host's gap.", "The host was relaxed with its symmetry kept. On a coarser k-mesh that both codes took, VASP's gap with the supercell's PAW files differs from our DFT code's in HSE06 by −0.016 eV (−0.5%), and in DD-RSH-CAM by −0.038 eV (−0.9%).", "DD-RSH-CAM's share of exact exchange comes from the electronic permittivity in r²SCAN, and wasn't made self-consistent. Fitted to the screening in the random-phase approximation on r²SCAN's bands, its inverse range is 1.46 Å⁻¹.", "The search can still miss a lower structure. In 91 settled defects of a random sample, twelve further random starting structures at each charge that they held lowered the least energy at some Fermi level by over 0.1 eV in 11, in r²SCAN's first supercell. The median of those falls was 0.4 eV (17% of the gap), and the largest 1.9 eV. Counting unstable charges too, 27 of 424 states fell by over 0.1 eV. This record's values include no such further random structures.", "To scale any error here, 0.1 eV is 3.5% of this crystal's gap in HSE06. The tests and other runs of ours that the methods' notes cite mostly used earlier builds of the programs."], "on r²SCAN": ["Aligned by the mean electrostatic potential, HSE06's valence-band top lies 0.92 eV below r²SCAN's, and its conduction-band bottom 0.13 eV above r²SCAN's, whose gap is 1.80 eV with the supercell's settings. Unless it is said below, a deep level stays put while those edges move, so its depth changes by that edge's shift.", "With r²SCAN, VASP also relaxed the states that are stable or nearly so in a larger supercell, of 144 atoms whose images lie 13.5 Å apart, and corrected them likewise. That changed their energies by −0.03 eV at +1, −0.04 eV at 0 with the hole trapped and −0.01 eV at −1. The results include those changes, while the structures and the relaxation that follows a capture are the first cell's. Any other charge takes the change of the nearest one that was repeated without a trapped carrier. Counting from the valence-band top, the first cell alone gave (+1/0) unsettled at 0.03 eV; (0/−1) at 0.93 eV.", "The level (+1/0) isn't settled, since if the localised hole comes out too deep, it comes out too near the valence band. The crossing (+1/−1) doesn't depend on that, and lies 0.49 eV above the valence-band top. At the level (0/−1) the hole is localised on a single O (one with 1 Ga and 2 Sn neighbours). Its energy is taken from the orbital that it empties, in the distorted cell with that orbital filled, since r²SCAN would spread it out, and moves with the valence-band top from r²SCAN to HSE06.", "At a charge of −1, it has 6 O at 2.02 Å, where Sn had 6 O at 2.06 Å. At a charge of +1, it has 6 O at 1.87 to 2.20 Å, where Sn had 6 O at 2.06 Å, and lies 0.3 Å off the site, and one O atom has moved 1.0 Å off its site, and two O have formed a bond of 1.53 Å. At a charge of 0 the defect has the localised hole. 78% of its orbital is on one O. The O's bond to Ga, of 2.01 Å, lengthens by 0.10 Å, and its 2 bonds to Sn, of 2.05 Å, lengthen by 0.12 Å.", "At a charge of 0 the defect can capture an electron from the conduction-band bottom, which frees 1.90 eV. The atoms then move, by 2.3 amu^½ Å in mass-weighted distance, and give 0.98 eV to phonons, so the emission peaks at 0.92 eV. Of that relaxation, 0.31 eV is the correction for the cell's size, mostly for the ions' polarisation beyond it. The motion and its forces are only those within the cell. By the forces that set off that motion, the phonons' mean energy is 55 meV, and so the Huang–Rhys factor is 18. That makes the band 0.54 eV wide at half its height in the cold, and 0.61 eV at 300 K. The two states' parabolas cross 0.22 eV up, which is the classical barrier to capture without light. Any error in HSE06's gap passes into these energies. Stiff modes rule the phonons' mean energy, so the Huang–Rhys factor is a lower bound. In our tests of an earlier version of this method in GaN, emission peaks were 0.15 to 0.9 eV too low, or 4 to 26% of its gap.", "By this method a hole also traps itself in the perfect crystal, by 0.19 eV, so no more than the rest of its depth binds it to the defect.", "These numbers aren't settled, and are only for information. Counted from the valence-band top, the runs put the level (+1/0) at 0.02 eV.", "O₂ is taken as no richer than at 1000 K and 1 bar, and all else is at 0 K.", "HSE06 often makes so wide a gap too narrow, by a few tenths of an eV or, in the widest, by over 2 eV, so levels may lie further from one edge or both than is given, and one just inside the true gap may be missed. The edges' error also passes into the formation energies of charged states, and of those with a shallow or localised carrier.", "The search didn't go past a charge of +1, at which two O are bonded to each other. Such a state can often take a further hole, so a higher charge may be stable.", "The chemical potentials rest on energies at 0 K in r²SCAN, by our DFT code, of the elements, the host and any competing phases, each relaxed within its symmetry and searched for lower magnetic states in small cells. Those phases were picked from lists of known and predicted crystals by earlier calculations and learned potentials' estimates, so one may have been missed. Unmeasured cells that seem to be only the host with a little of the guest weren't counted.", "Between the charges +1 and −1 this Ga's Bader charge changes by only 0.01 e, so the carriers that make that difference probably lie mostly on the host's atoms.", "This Ga has no valence electron left to give once the defect's charge is −1, so at +1 the further holes are on the host's atoms."], "on HSE06": ["Our DFT code then relaxed the perfect cell and four of the defect's structures in HSE06, on the same lattice. The perfect cell's atoms hardly moved. The valence-band top and the gap of 2.86 eV are HSE06's by our DFT code for the crystal's own cell, whose atoms were relaxed likewise, but on a k-mesh and with its symmetry kept. That widened the gap by 0.01 eV.", "At each structure's end our DFT code searched for a lower electronic state, with the net spin free. The atoms were held in that search, so it can miss a state that is lower only once they have moved. For the states that count it found none more than 0.03 eV lower.", "With r²SCAN, VASP also relaxed the states that are stable or nearly so in a larger supercell, of 144 atoms whose images lie 13.5 Å apart, and corrected them likewise. That changed their energies by −0.03 eV at +1, −0.04 eV at 0 and −0.01 eV at −1. HSE06 wasn't run in that cell, and its energies at those charges are given the same changes. Any other charge takes the change of the nearest one that was repeated without a trapped carrier. Where its own hole is spread and not trapped, that state takes the change of the one without it.", "As the Fermi level rises through the gap, the defect's charge goes from +1 to 0, then −1. (+1/0) lies 0.49 eV above the valence-band top and 2.37 eV below the conduction-band bottom. (0/−1) lies 0.70 eV above the valence-band top and 2.16 eV below the conduction-band bottom.", "Counting from the valence-band top, the study from r²SCAN's energies, in HSE06's gap of 2.85 eV on r²SCAN's structure, has (+1/0) unsettled at 0.02 eV; (0/−1) at 0.96 eV. That study's energy at a charge of 0 isn't plain r²SCAN's, whose self-interaction tends to spread a carrier. The trapped hole's energy is taken from its orbital, as calculated in the same structure without that carrier.", "At a charge of −1, it has 6 O at 2.02 Å, where Sn had 6 O at 2.06 Å. At a charge of 0, with one unpaired electron and 84% of the atoms' spin on one O, it has 6 O at 1.91 to 2.16 Å, where Sn had 6 O at 2.06 Å. At a charge of +1, it has 6 O at 1.86 to 2.25 Å, where Sn had 6 O at 2.06 Å, and lies 0.3 Å off the site, and one O atom has moved 1.1 Å off its site, and two O have formed a bond of 1.47 Å.", "The defect's own relaxation in HSE06 gained 0.07 eV at +1, 0.03 eV at 0 and 0.01 eV at −1. With self-interaction taken out, the study in r²SCAN traps a hole 0.96 eV from the valence-band top, at a charge of 0. Methods can differ by half an eV or more on such a carrier, even on one structure.", "At a charge of 0 the defect can capture an electron from the conduction-band bottom, which frees 2.16 eV. The atoms then move, by 2.8 amu^½ Å in mass-weighted distance, and give 1.26 eV to phonons, so the emission peaks at 0.90 eV. Of that relaxation, 0.32 eV is the correction for the cell's size, mostly for the ions' polarisation beyond it. The motion and its forces are only those within the cell. By the forces that set off that motion, the phonons' mean energy is 52 meV, and so the Huang–Rhys factor is 24. That makes the band 0.60 eV wide at half its height in the cold, and 0.69 eV at 300 K. The two states' parabolas cross 0.16 eV up, which is the classical barrier to capture without light. Any error in HSE06's gap passes into these energies. Stiff modes rule the phonons' mean energy, so the Huang–Rhys factor is a lower bound. This hybrid's light, as it's calculated here, wasn't checked against measurement.", "The charge 0 is stable by only 0.10 eV, which is within this method's error, so it may not be stable at all. In the study in r²SCAN, the last hole at a charge of +1 is bound hardly more deeply, if at all, than one that traps itself in the perfect crystal, which gains 0.19 eV with its self-interaction avoided. So it may belong or pass to the host, and that charge may not be stable. HSE06 often makes so wide a gap too narrow, by a few tenths of an eV or, in the widest, by over 2 eV, so levels may lie further from one edge or both than is given, and one just inside the true gap may be missed.", "The search didn't go past a charge of +1, at which two O are bonded to each other. Such a state can often take a further hole, so a higher charge may be stable.", "The search can miss holes that are trapped on separate anions, and the hybrid was given a further start for them only where its notes say so, on one choice of atoms. So a state with several holes may lie lower than any here, by some tenths of an eV or more, which would move or add levels on the valence band's side.", "This Ga has no valence electron left to give once the defect's charge is −1, so at +1 the further holes are on the host's atoms."], "on DD-RSH-CAM": ["Our DFT code then relaxed the perfect cell and five of the defect's structures in DD-RSH-CAM, on the same lattice. The perfect cell's atoms moved by up to 0.01 Å, which gained 0.02 eV, and the defect's structures were given the same moves beforehand. The valence-band top and the gap of 4.14 eV are DD-RSH-CAM's by our DFT code for the crystal's own cell, whose atoms were relaxed likewise, but on a k-mesh and with its symmetry kept. That widened the gap by 0.02 eV. DD-RSH-CAM's share of exact exchange falls from 100% at short range to 24% at long range, which is the inverse of the crystal's electronic permittivity, and is half way between at 0.3 Å.", "At each structure's end our DFT code searched for a lower electronic state, with the net spin free. The atoms were held in that search, so it can miss a state that is lower only once they have moved. For the states that count it found none more than 0.03 eV lower.", "At a charge of +1 the defect was also relaxed from this hybrid's state at a charge of 0, with a further hole put on another O nearby, which gave the state that counts, whose gain on relaxing is from there. It takes the larger supercell's change at 0, whatever is said of its own charge.", "With r²SCAN, VASP also relaxed the states that are stable or nearly so in a larger supercell, of 144 atoms whose images lie 13.5 Å apart, and corrected them likewise. That changed their energies by −0.03 eV at +1, −0.04 eV at 0 and −0.01 eV at −1. DD-RSH-CAM wasn't run in that cell, and its energies at those charges are given the same changes. Any other charge takes the change of the nearest one that was repeated without a trapped carrier. Where its own hole is spread and not trapped, that state takes the change of the one without it.", "As the Fermi level rises through the gap, the defect's charge goes from +1 to 0, then −1. (+1/0) lies 1.62 eV above the valence-band top and 2.53 eV below the conduction-band bottom. (0/−1) lies 1.98 eV above the valence-band top and 2.17 eV below the conduction-band bottom.", "Counting from the valence-band top, the study from r²SCAN's energies, in HSE06's gap of 2.9 eV, has (+1/0) unsettled at 0.02 eV; (0/−1) at 0.96 eV. That puts (0/−1) 1.90 eV below HSE06's conduction-band bottom. That study's energy at a charge of 0 isn't plain r²SCAN's, whose self-interaction tends to spread a carrier. The trapped hole's energy is taken from its orbital, as calculated in the same structure without that carrier.", "At a charge of −1, it has 6 O at 2.03 Å, where Sn had 6 O at 2.06 Å. At a charge of 0, with one unpaired electron and 90% of the atoms' spin on one O, it has 6 O at 1.91 to 2.19 Å, where Sn had 6 O at 2.06 Å. At a charge of +1, with two unpaired electrons and 91% of the atoms' spin on two O, it has 6 O at 1.88 to 2.22 Å, where Sn had 6 O at 2.06 Å, and lies 0.3 Å off the site.", "The defect's own relaxation in DD-RSH-CAM gained 0.62 eV at +1, 0.08 eV at 0 and 0.02 eV at −1. With self-interaction taken out, the study in r²SCAN traps a hole 0.96 eV from the valence-band top, at a charge of 0. Methods can differ by half an eV or more on such a carrier, even on one structure.", "At a charge of 0 the defect can capture an electron from the conduction-band bottom, which frees 2.17 eV. The atoms then move, by 3.1 amu^½ Å in mass-weighted distance, and give 1.43 eV to phonons, so the emission peaks at 0.74 eV. Of that relaxation, 0.33 eV is the correction for the cell's size, mostly for the ions' polarisation beyond it. The motion and its forces are only those within the cell. By the forces that set off that motion, the phonons' mean energy is 52 meV, and so the Huang–Rhys factor is 27. That makes the band 0.64 eV wide at half its height in the cold, and 0.74 eV at 300 K. The two states' parabolas cross 0.09 eV up, which is the classical barrier to capture without light. Any error in DD-RSH-CAM's gap passes into these energies. Stiff modes rule the phonons' mean energy, so the Huang–Rhys factor is a lower bound. This hybrid's light, as it's calculated here, wasn't checked against measurement.", "In the study in r²SCAN, the last hole at a charge of +1 is bound hardly more deeply, if at all, than one that traps itself in the perfect crystal, which gains 0.19 eV with its self-interaction avoided. So it may belong or pass to the host, and that charge may not be stable. In our tests on oxides of Zn, Cd or main-group metals, DD-RSH-CAM's gap was usually wider than the measured one, in nine of them by 0.7 eV on average. So this gap may be too wide, and levels may lie nearer one edge or both than is given.", "The search can miss holes that are trapped on separate anions, and the hybrid was given a further start for them only where its notes say so, on one choice of atoms. So a state with several holes may lie lower than any here, by some tenths of an eV or more, which would move or add levels on the valence band's side.", "A further hole began with its spin parallel to the others. "]}, "run_times": ["HSE06 single point, with a search for lower states, in our DFT code, 2 runs (72 atoms): 159 to 282 s each on 8 vCPUs (AMD EPYC, Intel Xeon).", "HSE06 relaxation, with a search for lower states, in our DFT code (72 atoms): 135 s on 8 vCPUs (AMD EPYC).", "HSE06 band edges of the host in our DFT code (6 atoms): 7 s on 16 vCPUs (AMD EPYC).", "HSE06 relaxation of the host's own cell in our DFT code (6 atoms): 16 s on 8 vCPUs (AMD EPYC).", "HSE06 band edges of the host in our DFT code (6 atoms): 15 s on 8 vCPUs (AMD EPYC).", "HSE06 relaxation, with a search for lower states, in our DFT code, 4 runs (72 atoms): 17 to 35 s each on one H200.", "DD-RSH-CAM single point, with a search for lower states, in our DFT code, 2 runs (72 atoms): 202 to 334 s each on 8 vCPUs (AMD EPYC, Intel Xeon).", "DD-RSH-CAM relaxation, with a search for lower states, in our DFT code, 2 runs (72 atoms): 217 to 2,472 s each on 8 vCPUs (AMD EPYC).", "DD-RSH-CAM band edges of the host in our DFT code (6 atoms): 11 s on 16 vCPUs (AMD EPYC).", "DD-RSH-CAM relaxation of the host's own cell in our DFT code (6 atoms): 16 s on 8 vCPUs (AMD EPYC).", "DD-RSH-CAM band edges of the host in our DFT code (6 atoms): 15 s on 8 vCPUs (AMD EPYC).", "DD-RSH-CAM relaxation, with a search for lower states, in our DFT code, 4 runs (72 atoms): 20 to 38 s each on one H200.", "HSE06 single point of a reference in our DFT code, 2 runs (2 to 4 atoms): 22 to 37 s each on 8 vCPUs (AMD EPYC).", "r²SCAN single point, with a search for lower states, in our DFT code, 4 runs (72 atoms): 30 to 38 s each on 8 vCPUs (AMD EPYC).", "r²SCAN single point of a reference in our DFT code, 2 runs (2 to 4 atoms): 3 to 4 s each on 8 vCPUs (AMD EPYC)."]}